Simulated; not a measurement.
{"film": "amorphous SiOCN with 11% H", "gas": "H₂S", "bond": "Si–O", "reaction": "Si–O + H₂S → Si–SH + H–O", "method": "Plane-wave PAW DFT in VASP 6.6.1, at Γ, in fixed periodic cells with one molecule and no spin. The learned potential PET-MAD, with D3(BJ), proposed paths from each bond's roomiest sides, chose the bonds that DFT repeats, and chose the optimiser's steps. r²SCAN+rVV10 converged every minimum and saddle on its own forces at 400 eV, and relaxed down both sides of each saddle. Vibrations, and the energies that an outcome or a doubt quotes, are also at those settings. The other energies are single points at those structures, at 600 eV and with harder PAW datasets for most non-metals, in r²SCAN+rVV10, r²SCAN, rev-vdW-DF2 and PBE0-D3(BJ), of which the last three may prefer other structures. The top and the products were also tried as a triplet and with opposed spins, in r²SCAN+rVV10.", "cells": "The film is modelled by 5 periodic cells, with no surface, which were chosen from 12 for a low energy and a wide gap. Each was built from chosen groups, with no dangling bond, by Wooten, Winer and Weaire's bond switching on our own rough springs, at a chosen 2.25 g/cm³, so its chemistry is assumed, and a deposited film has more defects. The learned potential PET-MAD-S 1.6 then relaxed each, with or without a brief anneal, and kept whichever of 40 or more local disturbances lowered it, and r²SCAN+rVV10 relaxed it to zero stress. This record uses 3 of them, with their atoms relaxed again in VASP.", "atoms_in_a_cell": {"Si": 40, "O": 40, "N": 18, "C": 10, "H": 14}, "check_against_measurements": "These reactions missed our check against the literature, which is thin, and covers only H₂O and H₂ at Si–O, Ge–O, Si–Si and Si–N. With zero-point energies, r²SCAN+rVV10's lowest energies of reaction were 0.5 to 1.6 eV under four measured enthalpies, in silica, a sodium silicate and amorphous silicon, with one sign right. That mean error of 1.1 eV, or 530% of their size, misses both our first mark of 35% and the looser 0.3 eV that replaced it. Looking afterwards, we found each measured value between our lowest and typical ones, so these quickly made cells' most strained bonds are probably weaker than those that such measurements see. Only two of three measured orders were right, as H₂ came out harder to free from silicon than from its nitride. Two barriers met their mark of 25% on average, which says little: H₂'s release from silicon was 36% too high, and SiO₂'s typical barrier for H₂O matched a value that a model only extrapolates from the growth of cracks.", "known_errors": "In 14 such reactions of small molecules, all four functionals put the top too low against CCSD(T), by 0.16 to 0.23 eV on average (12 to 18%). So their agreement doesn't bound the error, and a rate may be 10³ to 10⁴ times too high at 25 °C, though tunnelling would raise the true one. Their energies of reaction were 0.03 to 0.05 eV off (4 to 8%). At 26 bonds in films, none of them a sulphide or selenide, our second DFT code agreed in r²SCAN+rVV10 to about 0.01 eV (1 to 2%). So did a 2×2×2 mesh, but for In₂O₃ and silicon's Si–Si, where it was 0.05 to 0.08 eV higher (3 to 13%). The search can miss the molecule's lowest pose near a bond, which leaves a barrier too low. The rest is by the learned potential. In a cell twice as wide, tops moved by 0.05 eV on average (3%) and products by 0.08 eV (13%), mostly down. The choice of random bonds leaves a typical value unsure by about 0.2 eV (11% of a top, and 27% of an energy of reaction), and a lowest value depends on these cells' few most strained bonds. In eight cases of silicon's compounds with no metal, a search with twice the effort moved no lowest or median top or energy of reaction by over 0.07 eV (7% of their mean size).", "definitions": "The molecule H–Y splits across one of the film's bonds M–X, to give M–Y and X–H. Here M is Si, X is O, and Y is the molecule's S. Energies over the free gas include the strain of making room in a cell of fixed volume, which a surface would spare, and which can outweigh the bonds' own energies in a dense film or for a large molecule. The molecule reacts alone, inside the film. A second molecule, a surface, a charge or a radical can lower the barrier greatly. Other reactions, as where H goes to an atom that isn't bonded to M, weren't searched, and may be easier or end lower. These products too may lie lower once they have moved further apart. The top is the path's highest saddle, and the barrier counts from the lowest minimum found before it, which is usually the intact molecule near the bond or bound to M. Its way through the film to that minimum isn't included, and may be the slower step. The potential also proposed other forms of the molecule and of the products near the path's two ends, and the ways between those and the path weren't followed. The energy of reaction is that of the products' lowest form found. Where the film relaxed lower once the gas was taken away, energies count from that. Rates are for one bond, by harmonic transition-state theory, with no tunnelling or back reaction. Only the molecule, M, X and X's own H vibrate, none more softly than 60 cm⁻¹. A prefactor goes with the barrier as given, and so holds the zero-point term. The rate at 1 bar is the rate once there times the chance that a molecule is there, in equilibrium with an ideal gas, and free energies have each gas at 1 bar. The film needn't last at these temperatures.", "search": "The cells have 240 such bonds. The potential searched 24 at random, and 24 more whose tops or products were their cell's lowest in a quicker look at the rest. At the random ones it found a saddle at 20, products that didn't last at 2 and no path at 2. Those counts aren't DFT's.", "summary_eV": {"the lowest top over the free gas": {"r²SCAN+rVV10": 0.9, "r²SCAN": 1.25, "rev-vdW-DF2": 0.86, "PBE0-D3(BJ)": 0.9}, "the barrier at the bond with the lowest top": {"r²SCAN+rVV10": 1.53, "r²SCAN": 1.56, "rev-vdW-DF2": 1.49, "PBE0-D3(BJ)": 1.57}, "the lowest energy of reaction": {"r²SCAN+rVV10": -0.25, "r²SCAN": 0.11, "rev-vdW-DF2": 0.02, "PBE0-D3(BJ)": -0.45}, "a typical top over the free gas": {"r²SCAN+rVV10": 2.52, "r²SCAN": 2.89, "rev-vdW-DF2": 2.43, "PBE0-D3(BJ)": 2.44, "note": "It's over 3 bonds. M and X stay bonded at 3 of them."}, "a typical barrier": {"r²SCAN+rVV10": 2.51, "r²SCAN": 2.53, "rev-vdW-DF2": 2.34, "PBE0-D3(BJ)": 2.49, "note": "It's over 3 bonds. M and X stay bonded at 3 of them."}, "a typical energy of reaction": {"r²SCAN+rVV10": 2.05, "r²SCAN": 2.43, "rev-vdW-DF2": 1.98, "PBE0-D3(BJ)": 1.92, "note": "It's over 3 bonds. M and X stay bonded at 3 of them."}}, "methods_agree_on": {"the sign of the lowest energy of reaction": false, "the sign of a typical energy of reaction": true, "the order of the bonds' tops": true, "the order of their energies of reaction": true}, "bonds": [{"cell": 1, "atoms_M_and_X": [3, 61], "chosen_for": "being typical", "outcome": "The path has one saddle. The barrier counts from another minimum of the molecule's, which lies 0.32 eV under the path's start. M and X stay bonded in the products.", "over_the_free_gas_and_the_bare_film_eV": {"before the top": {"r²SCAN+rVV10": -0.43, "r²SCAN": -0.1, "rev-vdW-DF2": -0.39, "PBE0-D3(BJ)": -0.47}, "top": {"r²SCAN+rVV10": 2.69, "r²SCAN": 3.04, "rev-vdW-DF2": 2.61, "PBE0-D3(BJ)": 2.59}, "products": {"r²SCAN+rVV10": 1.86, "r²SCAN": 2.23, "rev-vdW-DF2": 1.83, "PBE0-D3(BJ)": 1.69}}, "barrier_eV": {"r²SCAN+rVV10": 3.12, "r²SCAN": 3.15, "rev-vdW-DF2": 3.0, "PBE0-D3(BJ)": 3.07}, "r²SCAN+rVV10": {"zero-point_energies_to_add_eV": {"before the top": 0.06, "top": 0.1, "products": 0.15}, "top's_imaginary_wavenumber_with_the_rest_of_the_film_held_per_cm": 66, "bare_film": {"M's_neighbours_Å": "O 1.62, O 1.62, O 1.63, N 1.73", "X's_neighbours_Å": "Si 1.62, Si 1.64", "angles_at_X_from_M_degrees": [120], "distances_Å": {"M–X": 1.62}, "Bader_charges": {"M": 3.21, "X": -1.64}, "gap_at_Γ_eV": {"r²SCAN+rVV10": 4.89, "PBE0-D3(BJ)": 6.67}}, "before the top": {"distances_Å": {"M–X": 1.62, "M–Y": 4.47, "Y–H": 1.35, "X–H": 3.92}, "Bader_charges": {"M": 3.21, "X": -1.64, "Y": 0.04, "H": 0.0}, "Y's_neighbours_Å": "H 1.34, H 1.35", "gap_at_Γ_eV": {"r²SCAN+rVV10": 4.56, "PBE0-D3(BJ)": 6.25}}, "top": {"distances_Å": {"M–X": 1.76, "M–Y": 2.62, "Y–H": 2.16, "X–H": 1.02}, "Bader_charges": {"M": 3.14, "X": -1.57, "Y": -0.56, "H": 0.66}, "gap_at_Γ_eV": {"r²SCAN+rVV10": 3.81, "PBE0-D3(BJ)": 5.42}}, "products": {"distances_Å": {"M–X": 1.83, "M–Y": 2.21, "Y–H": 3.69, "X–H": 0.99}, "Bader_charges": {"M": 3.12, "X": -1.54, "Y": -0.6, "H": 0.68}, "Y's_neighbours_Å": "H 1.34, Si 2.21", "gap_at_Γ_eV": {"r²SCAN+rVV10": 4.3, "PBE0-D3(BJ)": 5.97}}, "atoms_about_M_at_the_top_Å": "Si(M) 0.00 0.00 0.00; O -1.58 0.40 -0.07; O 0.97 -1.30 -0.24; O(X) 0.46 1.13 1.28; N 0.65 0.91 -1.44; H(H) 0.28 0.53 2.09; S(Y) -0.42 -1.51 2.10; Si 2.42 -1.55 0.47; Si 0.03 2.82 1.20; O 2.58 -0.45 1.68; H 0.60 -2.36 1.95; N -1.70 2.89 0.96; C 1.07 3.43 -0.18; H -2.06 -1.29 3.19; N -2.71 -0.50 3.13; O -0.82 1.33 3.89; N 0.50 3.48 2.69", "rates": {"25 °C": {"log10_prefactor_per_s": 11.0, "log10_rate_once_there_per_s": -41.8, "log10_rate_at_1_bar_per_s": -42.7, "its_range_over_the_methods": [-48.7, -41.3], "free_energy_of_reaction_eV": 2.49}, "400 °C": {"log10_prefactor_per_s": 11.1, "log10_rate_once_there_per_s": -12.3, "log10_rate_at_1_bar_per_s": -16.5, "its_range_over_the_methods": [-19.2, -15.8], "free_energy_of_reaction_eV": 3.12}, "900 °C": {"log10_prefactor_per_s": 11.1, "log10_rate_once_there_per_s": -2.3, "log10_rate_at_1_bar_per_s": -7.4, "its_range_over_the_methods": [-8.9, -7.0], "free_energy_of_reaction_eV": 3.91}}}}, {"cell": 2, "atoms_M_and_X": [5, 75], "chosen_for": "being typical", "outcome": "The path has one saddle. M and X stay bonded in the products.", "over_the_free_gas_and_the_bare_film_eV": {"before the top": {"r²SCAN+rVV10": 0.43, "r²SCAN": 0.8, "rev-vdW-DF2": 0.52, "PBE0-D3(BJ)": 0.38}, "top": {"r²SCAN+rVV10": 2.38, "r²SCAN": 2.77, "rev-vdW-DF2": 2.32, "PBE0-D3(BJ)": 2.3}, "products": {"r²SCAN+rVV10": 1.94, "r²SCAN": 2.34, "rev-vdW-DF2": 1.9, "PBE0-D3(BJ)": 1.87}}, "barrier_eV": {"r²SCAN+rVV10": 1.94, "r²SCAN": 1.96, "rev-vdW-DF2": 1.8, "PBE0-D3(BJ)": 1.93}, "r²SCAN+rVV10": {"zero-point_energies_to_add_eV": {"before the top": 0.1, "top": 0.11, "products": 0.15}, "top's_imaginary_wavenumber_with_the_rest_of_the_film_held_per_cm": 184, "bare_film": {"M's_neighbours_Å": "O 1.61, O 1.63, N 1.77, C 1.88", "X's_neighbours_Å": "Si 1.61, Si 1.61", "angles_at_X_from_M_degrees": [152], "distances_Å": {"M–X": 1.61}, "Bader_charges": {"M": 3.11, "X": -1.64}, "gap_at_Γ_eV": {"r²SCAN+rVV10": 4.34, "PBE0-D3(BJ)": 6.04}}, "before the top": {"distances_Å": {"M–X": 1.62, "M–Y": 3.49, "Y–H": 1.33, "X–H": 3.1}, "Bader_charges": {"M": 3.1, "X": -1.64, "Y": 0.09, "H": -0.02}, "Y's_neighbours_Å": "H 1.33, H 1.34", "gap_at_Γ_eV": {"r²SCAN+rVV10": 4.11, "PBE0-D3(BJ)": 5.74}}, "top": {"distances_Å": {"M–X": 1.8, "M–Y": 2.38, "Y–H": 2.27, "X–H": 1.01}, "Bader_charges": {"M": 2.96, "X": -1.54, "Y": -0.59, "H": 0.66}, "gap_at_Γ_eV": {"r²SCAN+rVV10": 4.0, "PBE0-D3(BJ)": 5.57}}, "products": {"distances_Å": {"M–X": 1.76, "M–Y": 2.27, "Y–H": 3.91, "X–H": 1.02}, "Bader_charges": {"M": 2.97, "X": -1.56, "Y": -0.62, "H": 0.69}, "Y's_neighbours_Å": "H 1.34, Si 2.27", "gap_at_Γ_eV": {"r²SCAN+rVV10": 3.89, "PBE0-D3(BJ)": 5.47}}, "atoms_about_M_at_the_top_Å": "Si(M) 0.00 0.00 0.00; O 0.33 1.30 1.00; O(X) 1.69 -0.62 -0.09; N -1.09 -0.81 1.30; C -0.82 -0.99 -1.44; H(H) 1.76 -0.44 -1.08; S(Y) 0.66 1.41 -1.80; H -1.57 -1.63 -0.98; H -1.38 -0.25 -2.03; Si -2.59 0.00 1.39; H 1.57 2.21 -1.22; Si 3.27 -0.15 0.42; Si -0.02 -2.14 -2.66; O 1.76 -3.22 1.01; O 3.46 1.10 1.40; O 1.44 -1.65 -3.28; O 3.86 0.16 -1.05; O 3.72 -1.47 1.20; O -0.08 0.06 -4.33; H -0.84 2.67 -3.37", "rates": {"25 °C": {"log10_prefactor_per_s": 12.2, "log10_rate_once_there_per_s": -20.6, "log10_rate_at_1_bar_per_s": -37.6, "its_range_over_the_methods": [-44.2, -36.3], "free_energy_of_reaction_eV": 2.58}, "400 °C": {"log10_prefactor_per_s": 12.4, "log10_rate_once_there_per_s": -2.2, "log10_rate_at_1_bar_per_s": -14.2, "its_range_over_the_methods": [-17.1, -13.6], "free_energy_of_reaction_eV": 3.23}, "900 °C": {"log10_prefactor_per_s": 12.4, "log10_rate_once_there_per_s": 4.1, "log10_rate_at_1_bar_per_s": -6.0, "its_range_over_the_methods": [-7.7, -5.7], "free_energy_of_reaction_eV": 4.05}}}}, {"cell": 2, "atoms_M_and_X": [20, 76], "chosen_for": "being typical", "outcome": "The path has one saddle. The barrier counts from another minimum of the molecule's, which lies 0.09 eV under the path's start. With the rest of the film held, the reacting atoms have no unstable vibration at the top, so their softest stands in for it, and any rate is rougher. M and X stay bonded in the products.", "over_the_free_gas_and_the_bare_film_eV": {"before the top": {"r²SCAN+rVV10": 0.01, "r²SCAN": 0.37, "rev-vdW-DF2": 0.15, "PBE0-D3(BJ)": -0.05}, "top": {"r²SCAN+rVV10": 2.49, "r²SCAN": 2.86, "rev-vdW-DF2": 2.37, "PBE0-D3(BJ)": 2.42}, "products": {"r²SCAN+rVV10": 2.35, "r²SCAN": 2.72, "rev-vdW-DF2": 2.23, "PBE0-D3(BJ)": 2.2}}, "barrier_eV": {"r²SCAN+rVV10": 2.47, "r²SCAN": 2.49, "rev-vdW-DF2": 2.22, "PBE0-D3(BJ)": 2.47}, "r²SCAN+rVV10": {"zero-point_energies_to_add_eV": {"before the top": 0.1, "top": 0.09, "products": 0.15}, "bare_film": {"M's_neighbours_Å": "O 1.62, O 1.66, N 1.76, C 1.87", "X's_neighbours_Å": "Si 1.64, Si 1.66", "angles_at_X_from_M_degrees": [120], "distances_Å": {"M–X": 1.66}, "Bader_charges": {"M": 3.07, "X": -1.63}, "gap_at_Γ_eV": {"r²SCAN+rVV10": 4.34, "PBE0-D3(BJ)": 6.04}}, "before the top": {"distances_Å": {"M–X": 1.66, "M–Y": 4.24, "Y–H": 1.34, "X–H": 3.45}, "Bader_charges": {"M": 3.07, "X": -1.63, "Y": 0.1, "H": -0.03}, "Y's_neighbours_Å": "H 1.33, H 1.34", "gap_at_Γ_eV": {"r²SCAN+rVV10": 4.39, "PBE0-D3(BJ)": 6.08}}, "top": {"distances_Å": {"M–X": 1.8, "M–Y": 2.68, "Y–H": 2.01, "X–H": 1.03}, "Bader_charges": {"M": 2.92, "X": -1.56, "Y": -0.48, "H": 0.63}, "gap_at_Γ_eV": {"r²SCAN+rVV10": 4.22, "PBE0-D3(BJ)": 5.81}}, "products": {"distances_Å": {"M–X": 1.88, "M–Y": 2.3, "Y–H": 2.53, "X–H": 0.98}, "Bader_charges": {"M": 2.95, "X": -1.53, "Y": -0.59, "H": 0.67}, "Y's_neighbours_Å": "H 1.34, Si 2.30", "gap_at_Γ_eV": {"r²SCAN+rVV10": 4.13, "PBE0-D3(BJ)": 5.78}}, "atoms_about_M_at_the_top_Å": "Si(M) 0.00 0.00 0.00; O -0.06 -1.20 -1.16; N 1.05 1.07 -0.98; O(X) 1.05 -1.08 0.99; C -1.82 -0.19 0.46; H(H) 0.96 -0.68 1.93; H -2.01 -1.26 0.30; H -2.01 0.04 1.50; S(Y) 0.11 1.07 2.45; Si 2.42 -1.82 0.22; H -1.19 1.01 2.74; C 3.23 -0.59 -0.85; H 2.31 0.74 2.47; H -1.50 -0.98 3.17; C 2.93 1.50 2.00; C 1.83 -3.31 -0.82; O 3.44 -1.89 1.50; H 2.75 -1.71 3.66", "rates": {"25 °C": {"log10_prefactor_per_s": 12.5, "log10_rate_once_there_per_s": -29.3, "log10_rate_at_1_bar_per_s": -39.2, "its_range_over_the_methods": [-45.4, -37.2], "free_energy_of_reaction_eV": 2.99}, "400 °C": {"log10_prefactor_per_s": 12.4, "log10_rate_once_there_per_s": -6.2, "log10_rate_at_1_bar_per_s": -15.0, "its_range_over_the_methods": [-17.7, -14.1], "free_energy_of_reaction_eV": 3.62}, "900 °C": {"log10_prefactor_per_s": 12.3, "log10_rate_once_there_per_s": 1.7, "log10_rate_at_1_bar_per_s": -6.6, "its_range_over_the_methods": [-8.1, -6.1], "free_energy_of_reaction_eV": 4.41}}}}, {"cell": 3, "atoms_M_and_X": [5, 49], "chosen_for": "a low top", "outcome": "The path has one saddle. The barrier counts from another minimum of the molecule's, which lies 0.12 eV under the path's start. That minimum was found close by in another search, which may not be among these runs.", "over_the_free_gas_and_the_bare_film_eV": {"before the top": {"r²SCAN+rVV10": -0.64, "r²SCAN": -0.32, "rev-vdW-DF2": -0.63, "PBE0-D3(BJ)": -0.66}, "top": {"r²SCAN+rVV10": 0.98, "r²SCAN": 1.32, "rev-vdW-DF2": 0.91, "PBE0-D3(BJ)": 0.98}, "products": {"r²SCAN+rVV10": 0.19, "r²SCAN": 0.53, "rev-vdW-DF2": 0.25, "PBE0-D3(BJ)": 0.05}}, "barrier_eV": {"r²SCAN+rVV10": 1.62, "r²SCAN": 1.64, "rev-vdW-DF2": 1.55, "PBE0-D3(BJ)": 1.64}, "r²SCAN+rVV10": {"zero-point_energies_to_add_eV": {"before the top": 0.05, "top": 0.03, "products": 0.16}, "top's_imaginary_wavenumber_with_the_rest_of_the_film_held_per_cm": 106, "bare_film": {"M's_neighbours_Å": "O 1.61, O 1.62, O 1.63, O 1.63", "X's_neighbours_Å": "Si 1.63, Si 1.65", "angles_at_X_from_M_degrees": [156], "distances_Å": {"M–X": 1.63}, "Bader_charges": {"M": 3.26, "X": -1.63}, "gap_at_Γ_eV": {"r²SCAN+rVV10": 4.68, "PBE0-D3(BJ)": 6.46}}, "before the top": {"distances_Å": {"M–X": 1.63, "M–Y": 3.91, "Y–H": 1.34, "X–H": 4.61}, "Bader_charges": {"M": 3.26, "X": -1.63, "Y": 0.03, "H": -0.01}, "Y's_neighbours_Å": "H 1.34, H 1.34", "gap_at_Γ_eV": {"r²SCAN+rVV10": 4.59, "PBE0-D3(BJ)": 6.24}}, "top": {"distances_Å": {"M–X": 1.85, "M–Y": 2.49, "Y–H": 1.76, "X–H": 1.11}, "Bader_charges": {"M": 3.15, "X": -1.52, "Y": -0.52, "H": 0.54}, "gap_at_Γ_eV": {"r²SCAN+rVV10": 4.64, "PBE0-D3(BJ)": 6.35}}, "products": {"distances_Å": {"M–X": 2.66, "M–Y": 2.12, "Y–H": 3.63, "X–H": 0.97}, "Bader_charges": {"M": 3.1, "X": -1.5, "Y": -0.64, "H": 0.68}, "Y's_neighbours_Å": "H 1.34, Si 2.12", "gap_at_Γ_eV": {"r²SCAN+rVV10": 4.59, "PBE0-D3(BJ)": 6.29}}, "atoms_about_M_at_the_top_Å": "Si(M) 0.00 0.00 0.00; O 1.29 0.57 -0.80; O -0.51 -1.43 -0.65; O 0.64 -0.70 1.36; O(X) -0.57 1.43 1.03; H(H) -1.00 1.87 0.11; S(Y) -1.43 1.35 -1.52; H -0.38 1.98 -2.09; Si 2.00 -1.54 1.51; Si 1.97 0.32 -2.24; H -3.13 0.53 1.24; Si -1.51 2.09 2.31; C -3.12 1.17 2.12; H -4.07 1.20 -0.94; N -1.64 3.75 1.98; H -1.58 4.19 1.07; H -4.01 0.83 -2.63", "rates": {"25 °C": {"log10_prefactor_per_s": 11.8, "log10_rate_once_there_per_s": -15.6, "log10_rate_at_1_bar_per_s": -15.6, "its_range_over_the_methods": [-18.3, -14.3], "free_energy_of_reaction_eV": 0.83}, "400 °C": {"log10_prefactor_per_s": 11.4, "log10_rate_once_there_per_s": -0.8, "log10_rate_at_1_bar_per_s": -3.0, "its_range_over_the_methods": [-5.6, -2.5], "free_energy_of_reaction_eV": 1.46}, "900 °C": {"log10_prefactor_per_s": 11.2, "log10_rate_once_there_per_s": 4.3, "log10_rate_at_1_bar_per_s": 0.5, "its_range_over_the_methods": [-1.0, 0.8], "free_energy_of_reaction_eV": 2.25}}}}, {"cell": 3, "atoms_M_and_X": [5, 77], "chosen_for": "a low top", "outcome": "The path has one saddle. The barrier counts from another minimum of the molecule's, which lies 0.14 eV under the path's start.", "over_the_free_gas_and_the_bare_film_eV": {"before the top": {"r²SCAN+rVV10": -0.64, "r²SCAN": -0.32, "rev-vdW-DF2": -0.63, "PBE0-D3(BJ)": -0.67}, "top": {"r²SCAN+rVV10": 0.9, "r²SCAN": 1.25, "rev-vdW-DF2": 0.86, "PBE0-D3(BJ)": 0.9}, "products": {"r²SCAN+rVV10": 0.05, "r²SCAN": 0.4, "rev-vdW-DF2": 0.11, "PBE0-D3(BJ)": -0.03}}, "barrier_eV": {"r²SCAN+rVV10": 1.53, "r²SCAN": 1.56, "rev-vdW-DF2": 1.49, "PBE0-D3(BJ)": 1.57}, "r²SCAN+rVV10": {"zero-point_energies_to_add_eV": {"before the top": 0.05, "top": 0.0, "products": 0.15}, "top's_imaginary_wavenumber_with_the_rest_of_the_film_held_per_cm": 536, "bare_film": {"M's_neighbours_Å": "O 1.61, O 1.62, O 1.63, O 1.63", "X's_neighbours_Å": "Si 1.63, Si 1.64", "angles_at_X_from_M_degrees": [144], "distances_Å": {"M–X": 1.63}, "Bader_charges": {"M": 3.26, "X": -1.63}, "gap_at_Γ_eV": {"r²SCAN+rVV10": 4.68, "PBE0-D3(BJ)": 6.46}}, "before the top": {"distances_Å": {"M–X": 1.63, "M–Y": 3.92, "Y–H": 1.34, "X–H": 5.48}, "Bader_charges": {"M": 3.26, "X": -1.63, "Y": 0.02, "H": 0.0}, "Y's_neighbours_Å": "H 1.34, H 1.34", "gap_at_Γ_eV": {"r²SCAN+rVV10": 4.59, "PBE0-D3(BJ)": 6.25}}, "top": {"distances_Å": {"M–X": 1.82, "M–Y": 2.54, "Y–H": 1.74, "X–H": 1.15}, "Bader_charges": {"M": 3.17, "X": -1.52, "Y": -0.5, "H": 0.52}, "gap_at_Γ_eV": {"r²SCAN+rVV10": 4.58, "PBE0-D3(BJ)": 6.23}}, "products": {"distances_Å": {"M–X": 3.05, "M–Y": 2.11, "Y–H": 3.95, "X–H": 0.98}, "Bader_charges": {"M": 3.13, "X": -1.46, "Y": -0.69, "H": 0.63}, "Y's_neighbours_Å": "H 1.35, Si 2.11", "gap_at_Γ_eV": {"r²SCAN+rVV10": 4.57, "PBE0-D3(BJ)": 6.27}}, "atoms_about_M_at_the_top_Å": "Si(M) 0.00 0.00 0.00; O 1.27 0.42 -0.92; O -0.54 1.18 0.99; O 0.60 -1.00 1.16; O(X) -0.62 -1.49 -0.86; H(H) -1.08 -0.79 -1.66; S(Y) -1.49 0.88 -1.85; Si 2.00 -1.76 1.36; H -0.51 1.25 -2.68; Si -1.65 -2.81 -0.55; O 1.01 -0.90 -3.25; O -3.01 -1.88 -0.43; O -1.49 -3.52 0.92; H -4.09 1.00 -1.12; C -1.45 -4.11 -2.00; H -4.07 0.60 -2.81", "rates": {"25 °C": {"log10_prefactor_per_s": 12.4, "log10_rate_once_there_per_s": -13.6, "log10_rate_at_1_bar_per_s": -13.6, "its_range_over_the_methods": [-16.5, -12.9], "free_energy_of_reaction_eV": 0.67}, "400 °C": {"log10_prefactor_per_s": 11.7, "log10_rate_once_there_per_s": 0.3, "log10_rate_at_1_bar_per_s": -2.0, "its_range_over_the_methods": [-4.6, -1.8], "free_energy_of_reaction_eV": 1.29}, "900 °C": {"log10_prefactor_per_s": 11.5, "log10_rate_once_there_per_s": 5.0, "log10_rate_at_1_bar_per_s": 1.1, "its_range_over_the_methods": [-0.4, 1.3], "free_energy_of_reaction_eV": 2.06}}}}, {"cell": 3, "atoms_M_and_X": [27, 55], "chosen_for": "low products", "outcome": "The path has one saddle.", "over_the_free_gas_and_the_bare_film_eV": {"before the top": {"r²SCAN+rVV10": -0.64, "r²SCAN": -0.32, "rev-vdW-DF2": -0.63, "PBE0-D3(BJ)": -0.66}, "top": {"r²SCAN+rVV10": 1.44, "r²SCAN": 1.77, "rev-vdW-DF2": 1.41, "PBE0-D3(BJ)": 1.37}, "products": {"r²SCAN+rVV10": -0.25, "r²SCAN": 0.11, "rev-vdW-DF2": 0.02, "PBE0-D3(BJ)": -0.45}}, "barrier_eV": {"r²SCAN+rVV10": 2.07, "r²SCAN": 2.08, "rev-vdW-DF2": 2.05, "PBE0-D3(BJ)": 2.03}, "r²SCAN+rVV10": {"zero-point_energies_to_add_eV": {"before the top": 0.05, "top": 0.04, "products": 0.16}, "top's_imaginary_wavenumber_with_the_rest_of_the_film_held_per_cm": 108, "bare_film": {"M's_neighbours_Å": "O 1.65, O 1.68, N 1.76, C 1.98", "X's_neighbours_Å": "Si 1.67, Si 1.68", "angles_at_X_from_M_degrees": [153], "distances_Å": {"M–X": 1.68}, "Bader_charges": {"M": 3.04, "X": -1.63}, "gap_at_Γ_eV": {"r²SCAN+rVV10": 4.68, "PBE0-D3(BJ)": 6.46}}, "before the top": {"distances_Å": {"M–X": 1.68, "M–Y": 4.7, "Y–H": 1.34, "X–H": 2.9}, "Bader_charges": {"M": 3.04, "X": -1.64, "Y": 0.03, "H": -0.01}, "Y's_neighbours_Å": "H 1.34, H 1.34", "gap_at_Γ_eV": {"r²SCAN+rVV10": 4.59, "PBE0-D3(BJ)": 6.24}}, "top": {"distances_Å": {"M–X": 2.09, "M–Y": 2.59, "Y–H": 1.78, "X–H": 1.08}, "Bader_charges": {"M": 2.8, "X": -1.51, "Y": -0.47, "H": 0.56}, "gap_at_Γ_eV": {"r²SCAN+rVV10": 3.83, "PBE0-D3(BJ)": 5.4}}, "products": {"distances_Å": {"M–X": 2.88, "M–Y": 2.13, "Y–H": 3.04, "X–H": 0.97}, "Bader_charges": {"M": 2.9, "X": -1.44, "Y": -0.62, "H": 0.63}, "Y's_neighbours_Å": "H 1.35, Si 2.13", "gap_at_Γ_eV": {"r²SCAN+rVV10": 4.72, "PBE0-D3(BJ)": 6.5}}, "atoms_about_M_at_the_top_Å": "Si(M) 0.00 0.00 0.00; O 1.51 -0.13 0.59; N 0.37 1.16 -1.37; C -1.07 0.52 1.60; O(X) -0.55 -1.35 -1.50; H(H) -0.91 -1.97 -0.69; H -0.52 -0.21 2.21; H -2.05 0.03 1.49; S(Y) -0.55 -2.32 1.01; H 0.57 -2.91 0.56; Si -0.10 -2.46 -2.71; H 1.80 -1.14 -3.25; H -2.06 -0.21 -3.55; C 1.71 -2.23 -3.14; O -0.51 -3.92 -2.15; O -1.15 -2.28 -3.95", "rates": {"25 °C": {"log10_prefactor_per_s": 11.8, "log10_rate_once_there_per_s": -23.3, "log10_rate_at_1_bar_per_s": -23.3, "its_range_over_the_methods": [-25.8, -22.6], "free_energy_of_reaction_eV": 0.38}, "400 °C": {"log10_prefactor_per_s": 11.5, "log10_rate_once_there_per_s": -4.1, "log10_rate_at_1_bar_per_s": -6.3, "its_range_over_the_methods": [-8.7, -5.8], "free_energy_of_reaction_eV": 0.99}, "900 °C": {"log10_prefactor_per_s": 11.4, "log10_rate_once_there_per_s": 2.5, "log10_rate_at_1_bar_per_s": -1.3, "its_range_over_the_methods": [-2.7, -1.0], "free_energy_of_reaction_eV": 1.75}}}}], "run_times": ["r²SCAN+rVV10 relaxation of the film alone, in VASP, 3 runs (122 atoms): 182 to 243 s each on 16 vCPUs (AMD EPYC, Intel Xeon).", "a search for the reaction's paths with the learned potential PET-MAD and D3(BJ), 3 runs (125 atoms): 5,118 to 8,067 s each on 8 vCPUs (AMD EPYC).", "r²SCAN+rVV10 search for the saddle and its two sides, in VASP, with the learned potential PET-MAD choosing the steps, 6 runs (125 atoms): 1,463 to 3,321 s each on 16 vCPUs (AMD EPYC, Intel Xeon).", "r²SCAN+rVV10 relaxation of the products, in VASP, with the learned potential PET-MAD choosing the steps, 6 runs (125 atoms): 202 to 737 s each on 16 vCPUs (AMD EPYC, Intel Xeon).", "single points in r²SCAN+rVV10, then rev-vdW-DF2, then r²SCAN, then PBE0-D3(BJ), in VASP, 21 runs (3 to 125 atoms): 213 to 2,905 s each on 16 vCPUs (AMD EPYC, Intel Xeon).", "r²SCAN+rVV10 vibrations of the reacting atoms, by finite differences, in VASP, 24 runs (122 to 125 atoms): 549 to 3,036 s each on 16 vCPUs (AMD EPYC, Intel Xeon).", "r²SCAN+rVV10 single points with no spin, opposed spins and as a triplet, in VASP, 12 runs (125 atoms): 518 to 1,376 s each on 16 vCPUs (AMD EPYC, Intel Xeon).", "r²SCAN+rVV10 relaxation of the film once the gas is taken out, in VASP, with the learned potential PET-MAD choosing the steps, 6 runs (122 atoms): 162 to 368 s each on 16 vCPUs (AMD EPYC, Intel Xeon).", "r²SCAN+rVV10 relaxation and vibrations of the free gas, in VASP (3 atoms): 383 s on 16 vCPUs (AMD EPYC)."]}